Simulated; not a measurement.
{"formula": "Fr2Na2IrO4", "space_group": "C2/m", "property": "electric field gradients and quadrupole couplings", "method": {"name": "r²SCAN", "program": "dft", "known_error": "These runs use the DFT code's usual PAW data, as the ground state did."}, "notes": ["The gradients are for atoms at rest. Vzz is the tensor's principal value of largest size. A coupling is the size of eQVzz/h, for the isotope's tabulated quadrupole moment Q (Stone, IAEA, INDC(NDS)-0833, 2021). A site's number counts its element's sites in the structure's order.", "Spin–orbit coupling is left out, which can move the gradients at and beside Ir. In our tests it moved some heavy elements' by next to nothing, and Bi's in Bi₂Se₃ by over half.", "We haven't compared a gradient at Fr1 and Fr2 with measurement, so the known error doesn't cover it.", "The gradients are those of the magnetic state, whose order, uneven filling of the orbitals or slight distortion can give a site a gradient or an asymmetry that the structure's symmetry forbids. Where it makes a site's atoms differ, the largest is given. An NQR line leaves out the hyperfine field of that order, which would split it.", "The gradient at Ir depends on how its open d shell is filled, which spin–orbit coupling, left out here, can change. In our tests on four salts of Fe with nearly degenerate d orbitals, the splittings were mostly 1.6 to 3 times too large.", "The remaining notes are on the crystal's structure and ground state.", "Nearly all the compounds of Fr from which the hull is built are copies of like elements' compounds, so a missing competing phase is likelier than usual.", "With spin–orbit coupling a gap in r²SCAN is usually too narrow, so it needn't be nearer the real one than the gap without.", "The magnetic orders were compared without spin–orbit coupling, which is strong on Ir, and can change which is lowest.", "r²SCAN can choose the wrong magnetic order, or give one to a crystal that really has none."], "caution": "Some of these results are doubtful; see the notes after them.", "values": {"sites": {"Fr1": {"Vzz_1e21_V_per_m2": 16.8, "asymmetry": 0.16}, "Fr2": {"Vzz_1e21_V_per_m2": 19.7, "asymmetry": 0.51}, "Na1": {"Vzz_1e21_V_per_m2": 1.02, "asymmetry": 0.95, "isotope": "23Na", "quadrupole_coupling_size_MHz": 2.55, "highest_NQR_line_MHz": 1.45}, "Na2": {"Vzz_1e21_V_per_m2": -1.44, "asymmetry": 0.08, "isotope": "23Na", "quadrupole_coupling_size_MHz": 3.62, "highest_NQR_line_MHz": 1.81}, "Ir1": {"Vzz_1e21_V_per_m2": 51.8, "asymmetry": 0.02, "Vzz_axis": "at 90° to its shortest bond (to O)", "isotope": "191Ir", "quadrupole_coupling_size_MHz": 1021, "highest_NQR_line_MHz": 511}, "Ir2": {"Vzz_1e21_V_per_m2": 50.4, "asymmetry": 0.25, "Vzz_axis": "along b", "isotope": "191Ir", "quadrupole_coupling_size_MHz": 995, "highest_NQR_line_MHz": 502}, "O1": {"Vzz_1e21_V_per_m2": -6.07, "asymmetry": 0.33, "isotope": "17O", "quadrupole_coupling_size_MHz": 3.75, "highest_NQR_line_MHz": 1.1}, "O2": {"Vzz_1e21_V_per_m2": -6.97, "asymmetry": 0.36, "isotope": "17O", "quadrupole_coupling_size_MHz": 4.31, "highest_NQR_line_MHz": 1.26}, "O3": {"Vzz_1e21_V_per_m2": -6.6, "asymmetry": 0.21, "isotope": "17O", "quadrupole_coupling_size_MHz": 4.09, "highest_NQR_line_MHz": 1.22}}}, "structure": {"cell": {"a": 12.135, "b": 5.985, "c": 9.748, "beta": 104.57}, "sites": [["Fr", "4i", 0.1634, 0, 0.3623], ["Fr", "4i", 0.1717, 0, 0.7448], ["Na", "4i", 0.2842, 0, 0.0757], ["Na", "4i", 0.476, 0, 0.8443], ["Ir", "2a", 0, 0, 0], ["Ir", "2d", 0, 0.5, 0.5], ["O", "4i", 0.3781, 0, 0.592], ["O", "4i", 0.3961, 0, 0.3142], ["O", "8j", 0.1151, 0.227, 0.0256]], "relaxed_in": "r²SCAN", "starting_structure": "a guess, made by putting other elements into another crystal's structure, with its cell estimated from like compounds, by learned potentials and a fit to DFT's volumes"}, "ground_state": {"method": "r²SCAN", "program": "dft", "energy_above_hull_meV_per_atom": 6, "magnetic_order": "antiferromagnetic"}, "notes_on_the_results": {"notes": ["By Löwdin's projections in the DFT code, Ir1's d orbitals hold 7.00 electrons, and dxy + dx²−y² − (dxz + dyz)/2 − dz² is −0.79, with z along the axis of Vzz; Ir2's d orbitals hold 6.99 electrons, and dxy + dx²−y² − (dxz + dyz)/2 − dz² is −0.78, with z along the axis of Vzz. These counts move charge from anions to cations, so they compare only between sites with like neighbours, and to about 0.03 electron. A positive imbalance makes Vzz more positive, but uneven p orbitals, which aren't counted, often outweigh it.", "The gradient at Ir1 and Ir2 is less sure than the known error says.", "Where the asymmetry is near 1, Vzz's sign and axis say little.", "The remaining notes are on the crystal's structure and ground state.", "The ground state's band edges weren't searched for again with spin–orbit coupling, so its gap with that may be too wide.", "Without a U, the gap in r²SCAN of a compound with moments on an open d shell can be several times too narrow."]}, "run_times": {"this_property": ["r²SCAN single point with electric field gradients (36 atoms, 64 k-points, spin-polarised): 53 s on 16 vCPUs (Intel Xeon).", "r²SCAN single point (36 atoms, 64 k-points, spin-polarised): 1.8 min on 16 vCPUs (Intel Xeon).", "Together these used 42 vCPU-minutes."]}}